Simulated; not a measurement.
{"material": "amorphous Ti₇₉La₁₃Nb₈ oxide", "family": "optical oxide films and glasses", "design": {"base": "Ti", "second": "Nb", "second_percent": 8, "third": "La", "third_percent": 13, "fourth": null, "fourth_percent": 0}, "nominal_atomic_percent": {"La": 4.37, "Nb": 2.69, "O": 66.39, "Ti": 26.55}, "method": "One cell of this glass, which learned potentials quenched from the melt and DFT then relaxed. One cell's values scatter about the glass's. Springs kept the hot anions from pairing. So fast a quench leaves more disorder than a real glass has, and the composition may really crystallise or unmix. VASP then calculated the cells in r²SCAN+rVV10 at one k-point, without spin. A learned potential proposes how the ions follow a strain or a field, and directions in which it slides are pinned. That can leave one cell's modulus a fifth too high. The moduli are Voigt's averages, an upper bound. Neighbours are counted within 1.32 times the cation's usual distance to its three nearest anions, and their means are over the cations. The mean bond length averages each kind of bond's median. The formation energy is from the elements' crystals and molecules, with no correction. The electrons' responses are plain r²SCAN's. The spectrum is of independent electrons on a finer mesh, with the empty bands raised by HSE06's shift. Tauc's line is fitted where α is 30,000 to 200,000 per cm, and no gap is given where it ends well below the cells' lowest transitions. The index is at 633 nm, from ε∞ in a finite field, with that spectrum's dispersion.", "check_against_measurements": {"summary": "Against measurements on dense films and bulk glasses of oxides and oxynitrides, this method's mean error, and its root-mean-square error in a change, were: density 1% low and 5% (45 cases); Young's modulus 18% low and 21% (29 cases); index 1% high and 3% (34 cases); dielectric constant κ 3% low and 37% (76 cases); Tauc gap 13% low and 23% (31 cases, and 1 with no value). Over amorphous materials of all sorts, they were 1% high and 2% for 50 bond lengths, and 1% high and 13% for 53 coordination numbers. No formation energy or thermal conductivity was compared.", "properties": {"density": {"bar": "met", "least_change_taken_as_resolved": "12%"}, "Young's modulus": {"bar": "missed, with an error in a change of 21% (23% among films), against a bar of 11% and 64% for predicting no change", "least_change_taken_as_resolved": "26%"}, "refractive index": {"bar": "missed, with an error in a change of 4.1% among films, against a bar of 3.5% and 19% for predicting no change", "least_change_taken_as_resolved": "7%"}, "dielectric constant κ": {"bar": "missed, with an error in a change of 37% (45% among films), against a bar of 15% and 90% for predicting no change", "least_change_taken_as_resolved": "57%"}, "Tauc gap": {"bar": "missed, with an error in a change of 23%, against a bar of 9% and 39% for predicting no change", "least_change_taken_as_resolved": "26%"}, "mean bond length": {"bar": "missed, with an error in a change of 2.7% among films, against a bar of 2% and 22% for predicting no change", "least_change_taken_as_resolved": "4%"}, "mean coordination number": {"bar": "missed, with an error in a change of 13% (15% among films), against a bar of 10% and 69% for predicting no change", "least_change_taken_as_resolved": "17%"}}}, "atoms_in_the_cell": {"La": 5, "Nb": 3, "O": 67, "Ti": 26}, "density_g_per_cm3": 4.418, "youngs_modulus_gpa": 104.228, "mean_coordination": 5.912, "mean_bond_length_angstrom": 2.063, "formation_energy_ev_per_atom": -3.356, "static_dielectric_constant": 26.618, "refractive_index": 2.317, "tauc_gap_ev": 4.099, "bulk_modulus_gpa": 92.002, "shear_modulus_gpa": 39.746, "electronic_dielectric_constant": 5.084, "hse06_gap_between_levels_at_gamma_ev": 3.775, "failures": [], "structure_from_the_learned_potential": {"cubic_cell_side_angstrom": 10.718, "positions_angstrom": {"La": [[7.927, 3.946, 2.416], [5.537, 1.486, 5.359], [0.495, 8.467, 3.247], [7.744, 10.283, 8.451], [6.917, 0.171, 1.546]], "Nb": [[0.926, 4.304, 1.959], [2.345, 6.401, 10.406], [10.515, 9.2, 10.429]], "O": [[9.517, 1.003, 5.649], [1.126, 2.349, 9.301], [2.682, 1.541, 4.945], [10.177, 5.187, 2.408], [9.81, 4.786, 5.289], [5.267, 4.53, 1.806], [4.688, 9.983, 6.789], [9.352, 10.405, 2.994], [2.612, 5.149, 1.36], [1.402, 8.021, 10.264], [2.376, 9.754, 2.491], [10.392, 9.576, 8.545], [2.784, 5.7, 8.791], [0.463, 2.609, 1.287], [8.83, 1.626, 1.139], [6.676, 8.129, 7.599], [0.54, 2.717, 6.04], [4.418, 10.709, 3.605], [3.728, 5.305, 4.032], [9.261, 7.109, 9.755], [8.711, 9.354, 6.512], [5.402, 5.56, 8.619], [6.503, 1.652, 8.117], [7.193, 5.539, 4.178], [4.003, 6.966, 0.479], [4.271, 6.617, 6.545], [0.36, 9.769, 5.369], [3.877, 8.415, 4.889], [7.44, 8.648, 2.061], [3.674, 0.786, 8.923], [3.86, 8.749, 9.125], [7.829, 6.253, 1.749], [5.322, 7.293, 2.853], [7.997, 5.01, 9.149], [7.517, 3.022, 4.832], [2.756, 7.325, 2.985], [0.654, 5.378, 0.008], [6.017, 10.236, 9.988], [9.607, 2.625, 3.547], [10.079, 8.074, 1.271], [10.036, 7.226, 6.703], [9.513, 3.592, 10.158], [9.071, 1.438, 9.057], [7.123, 10.713, 4.558], [0.08, 5.158, 7.974], [0.258, 0.13, 0.394], [8.788, 8.038, 4.308], [6.496, 7.937, 5.078], [8.356, 3.424, 7.061], [2.994, 2.103, 2.029], [6.624, 7.531, 10.252], [4.408, 2.995, 4.029], [6.707, 3.019, 10.199], [8.595, 9.544, 10.558], [1.986, 8.627, 7.288], [7.647, 6.029, 6.865], [5.482, 4.162, 6.386], [0.872, 0.801, 3.582], [4.863, 9.362, 1.387], [1.119, 6.996, 5.006], [1.868, 0.575, 7.215], [3.268, 3.092, 6.783], [6.365, 2.124, 2.697], [4.997, 1.581, 0.616], [1.545, 3.899, 3.691], [4.025, 3.279, 9.035], [2.309, 5.154, 6.101]], "Ti": [[7.108, 4.555, 5.796], [3.235, 9.929, 7.878], [0.348, 5.624, 6.194], [5.258, 1.977, 9.572], [5.188, 8.178, 6.301], [7.963, 3.014, 8.906], [8.245, 7.68, 0.674], [10.112, 1.33, 2.438], [8.766, 10.228, 4.756], [4.783, 2.768, 2.091], [8.179, 7.645, 6.078], [2.565, 2.108, 8.262], [4.168, 5.97, 2.243], [0.94, 1.01, 5.573], [9.914, 5.383, 9.491], [0.248, 8.824, 6.936], [3.977, 8.945, 2.98], [9.395, 2.894, 5.547], [6.904, 6.408, 8.687], [2.966, 6.719, 4.946], [10.356, 1.947, 10.293], [5.117, 8.701, 10.437], [2.895, 3.603, 4.897], [2.729, 0.792, 3.163], [4.011, 4.821, 7.56], [7.153, 7.238, 3.292]]}}, "structure_relaxed_by_dft": {"cubic_cell_side_angstrom": 10.733, "positions_angstrom": {"La": [[7.925, 3.957, 2.428], [5.517, 1.505, 5.408], [0.484, 8.465, 3.266], [7.739, 10.308, 8.445], [6.93, 0.175, 1.541]], "Nb": [[0.941, 4.295, 1.941], [2.355, 6.411, 10.409], [10.523, 9.211, 10.426]], "O": [[9.544, 1.017, 5.687], [1.117, 2.346, 9.302], [2.693, 1.536, 4.953], [10.224, 5.2, 2.389], [9.832, 4.794, 5.303], [5.27, 4.524, 1.819], [4.687, 9.998, 6.803], [9.343, 10.45, 3.024], [2.611, 5.186, 1.366], [1.402, 8.03, 10.297], [2.357, 9.784, 2.513], [10.419, 9.575, 8.548], [2.79, 5.708, 8.784], [0.456, 2.597, 1.278], [8.839, 1.646, 1.153], [6.677, 8.123, 7.609], [0.558, 2.732, 6.009], [4.419, 0.007, 3.594], [3.731, 5.316, 4.021], [9.309, 7.114, 9.793], [8.73, 9.351, 6.53], [5.408, 5.567, 8.629], [6.489, 1.647, 8.098], [7.224, 5.557, 4.203], [4.021, 6.958, 0.475], [4.263, 6.635, 6.553], [0.35, 9.785, 5.378], [3.907, 8.421, 4.879], [7.449, 8.666, 2.076], [3.68, 0.772, 8.933], [3.875, 8.74, 9.134], [7.839, 6.269, 1.764], [5.334, 7.3, 2.862], [8.007, 5.023, 9.175], [7.525, 3.034, 4.851], [2.763, 7.353, 2.984], [0.688, 5.348, 10.71], [6.019, 10.255, 10.008], [9.611, 2.651, 3.562], [10.081, 8.108, 1.286], [10.051, 7.228, 6.705], [9.527, 3.598, 10.157], [9.07, 1.438, 9.08], [7.126, 0.004, 4.651], [0.08, 5.161, 7.975], [0.254, 0.132, 0.362], [8.797, 8.062, 4.318], [6.51, 7.946, 5.089], [8.373, 3.431, 7.074], [2.985, 2.126, 2.024], [6.652, 7.548, 10.268], [4.411, 2.993, 4.032], [6.721, 3.002, 10.2], [8.604, 9.555, 10.562], [1.997, 8.638, 7.288], [7.651, 6.032, 6.881], [5.471, 4.174, 6.384], [0.867, 0.831, 3.59], [4.85, 9.364, 1.382], [1.133, 7.008, 5.022], [1.88, 0.586, 7.218], [3.256, 3.084, 6.796], [6.388, 2.13, 2.691], [4.998, 1.585, 0.616], [1.556, 3.886, 3.68], [4.042, 3.263, 9.042], [2.328, 5.152, 6.097]], "Ti": [[7.109, 4.567, 5.799], [3.237, 9.935, 7.903], [0.366, 5.623, 6.203], [5.267, 1.958, 9.581], [5.185, 8.194, 6.307], [7.985, 3.024, 8.916], [8.269, 7.691, 0.694], [10.11, 1.348, 2.455], [8.776, 10.248, 4.79], [4.795, 2.759, 2.101], [8.189, 7.644, 6.091], [2.575, 2.105, 8.274], [4.183, 5.98, 2.234], [0.945, 1.009, 5.577], [9.933, 5.384, 9.503], [0.252, 8.818, 6.939], [3.963, 8.968, 2.976], [9.409, 2.901, 5.561], [6.911, 6.415, 8.707], [2.984, 6.726, 4.945], [10.377, 1.946, 10.301], [5.132, 8.704, 10.451], [2.879, 3.601, 4.9], [2.733, 0.81, 3.165], [4.017, 4.829, 7.568], [7.157, 7.27, 3.308]]}}, "run_times": ["melt and quench on the learned potential PET-MAD-S 1.6 (with VASP's single points, to correct its pressure), 6 runs (98 to 104 atoms): 7,316 to 7,815 s each on 4 vCPUs (AMD EPYC).", "r²SCAN+rVV10 relaxation in VASP, 6 runs (98 to 104 atoms): 441 to 4,825 s each on 16 vCPUs (AMD EPYC, Intel Xeon).", "r²SCAN response to a field in VASP, 4 runs (98 to 104 atoms): 2,975 to 3,770 s each on 16 vCPUs (AMD EPYC).", "r²SCAN+rVV10 force constants in VASP, 4 runs (98 to 104 atoms): 729 to 1,603 s each on 16 vCPUs (AMD EPYC).", "r²SCAN+rVV10 elastic constants in VASP, 6 runs (98 to 104 atoms): 1,124 to 3,447 s each on 16 vCPUs (AMD EPYC).", "HSE06 levels in VASP, 4 runs (98 to 104 atoms): 361 to 482 s each on 16 vCPUs (AMD EPYC).", "r²SCAN optical spectrum in VASP, 4 runs (98 to 104 atoms): 788 to 1,406 s each on 16 vCPUs (AMD EPYC)."]}